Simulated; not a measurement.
{"formula": "SrAg4In8", "space_group": "I4/mmm", "property": "optical response and colour of a metal", "method": {"name": "r²SCAN", "program": "dft", "known_error": "In our tests on 21 metals, its reflectance near 633 nm missed the measured one by 4 percentage points in the median, but by 19 to 28 in copper, TiN and AuAl₂, and in an earlier test by 38 in VN."}, "notes": ["The spectrum is that of independent particles, without local fields or spin–orbit coupling. The free electrons' damping isn't calculated, but taken as 0.1 eV. The transitions between bands are smeared by 0.1 eV, and their lifetimes, which would smooth peaks and dips, are left out.", "A reflectance is a flat surface's at normal incidence, and the colour is that of its mirror reflection in daylight. They and ε are means over polarisations. The film is free-standing and has that mean ε, and the sunlight is AM1.5G. The sphere is far smaller than the wavelength, and a value for a range is a mean over photon energy.", "r²SCAN puts the filled d bands of Ag too high, so any transitions from them begin too low, in a true metal by some tenths of an eV.", "The lowest plasmon is taken as the first energy at which ε₁ rises through zero with an ε₂ under 2, or under 5 if that zero is sharp. The strongest peak of energy loss can lie far higher. Over 8 eV ε₁ often grazes zero, so the plasmon can be many eV wide, and another zero could have counted. Its energy hasn't been tested against measurement."], "structure": {"cell": {"a": 10.077, "c": 5.898}, "sites": [["Sr", "2a", 0, 0, 0], ["Ag", "8f", 0.25, 0.25, 0.25], ["In", "8i", 0.3473, 0, 0], ["In", "8j", 0.2826, 0.5, 0]], "relaxed_in": "r²SCAN", "starting_structure": "a calculated one from the Alexandria database"}, "values": {"unscreened_plasma_energy_of_free_electrons_eV": 5.26, "polarisation_of_plasmon_and_onset": "none, as they are those of the mean ε", "lowest_plasmon_eV": 10.8, "interband_onset_eV": null, "reflectance_percent": {"450 nm": 76, "550 nm": 75, "633 nm": 76, "650 nm": 77}, "permittivity_at_633_nm": {"ε1": -23, "ε2": 24}, "interband_ε2": {"0.5 eV": 104, "0.75 eV": 95, "1 eV": 86, "1.25 eV": 56, "1.5 eV": 37, "2 eV": 23, "3 eV": 9.1, "5 eV": 2.3}, "plasmonic_quality_−ε1/ε2_at_633_nm": 0.95, "colour_CIELAB": {"L*": 90, "a*": 1, "b*": 0, "C*": 1}, "sunlight_absorbed_by_an_opaque_piece_percent": 22, "daylight_through_a_10_nm_film_percent": 16, "width_of_hyperbolic_range_eV": 0.0, "absorption_of_a_small_sphere_in_water_um2_per_um3": {"400 to 700 nm": 9.2, "700 to 1350 nm": 2.2}, "mean_interband_ε2_from_800_to_2500_nm": 74}, "ground_state": {"method": "r²SCAN", "program": "dft", "energy_above_hull_meV_per_atom": 28, "magnetic_order": "none"}, "notes_on_the_results": {"notes": ["The free electrons' plasma energy is 5.26 eV (5.2 across c and 5.3 along c). With the transitions between bands, the lowest plasmon lies at 10.80 eV, where the mean ε₁ rises through zero and ε₂, with the free electrons' part, is 0.68.", "The mean ε₂ of the transitions between bands is already over 1 at 0.3 eV, the lowest energy that is looked at, so no onset is given. A clear window, in which it stays under 1 just above the plasmon, is looked for only where the plasmon lies under 5 eV.", "At 633 nm, depending on the polarisation, it reflects 78% across c and 74% along c, a contrast of 4 points.", "The absorption of a small sphere of it in water has no strong, clear peak between 0.5 and 5 eV, but rises to 209 μm² per μm³ by 5 eV. The sphere's plasmon needs ε₁ near −3.5 and a small ε₂."]}, "run_times": {"this_property": ["r²SCAN single point with independent-particle optics (13 atoms, 180 k-points, 90-point k-mesh for the optics, 186 bands, k·p interpolation between the k-points): 2.2 min on 4 vCPUs (AMD EPYC)."]}}